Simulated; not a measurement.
{"formula": "TaIrAl", "space_group": "I4mm", "property": "plasma frequency and Fermi velocity", "method": {"name": "r²SCAN", "program": "The DFT code and BoltzTraP2 26.3.1", "known_error": "In our tests on 28 metals, its plasma frequencies missed the measured ones by 13% in the median and were mostly too high, most of all in the magnets Fe and FeSn, at 1.7 and 2.6 times the measured."}, "notes": ["BoltzTraP2 interpolated the bands from 387 irreducible k-points. The sums over the Fermi surface are at 300 K, without spin–orbit coupling. The plasma frequency is Drude's, unscreened. All electrons are taken to have one mean free path λ, which isn't calculated. Correlations that make electrons heavier are left out."], "caution": "The crystal's structure or ground state is in some doubt; see the notes after the results.", "values": {"plasma_frequency_eV": 4.66, "rms_fermi_velocity_1e5_m_per_s": 4.75, "resistivity_times_mean_free_path_1e-16_ohm_m2": 11.5, "lowest_plasma_frequency_eV": 4.26, "highest_plasma_frequency_eV": 5.38, "resistivity_times_mean_free_path_along_best_axis_1e-16_ohm_m2": 10.2, "resistivity_times_mean_free_path_along_worst_axis_1e-16_ohm_m2": 12.2}, "structure": {"cell": {"a": 2.906, "c": 10.796}, "sites": [["Ta", "2a", 0, 0, 0], ["Ir", "2a", 0, 0, 0.3258], ["Al", "2a", 0, 0, 0.6827]], "relaxed_in": "r²SCAN", "starting_structure": "a calculated one from the Alexandria database"}, "ground_state": {"method": "r²SCAN", "program": "dft", "energy_above_hull_meV_per_atom": 91, "magnetic_order": "none"}, "notes_on_the_results": {"notes": ["The plasma frequency is 4.26 eV in the ab plane and 5.38 along c, with a root mean square of 4.66. On their own k-mesh, these sums have 0.56 states per eV and atom at the Fermi level.", "The resistivity times λ is 12.2 × 10⁻¹⁶ Ω m² in the ab plane and 10.2 along c, with a harmonic mean of 11.5.", "The remaining notes are on the crystal's structure and ground state.", "Another structure of this formula, one from OQMD in space group P-62m, lies 38 meV per atom below the crystal."]}, "run_times": {"this_property": ["r²SCAN single point with band energies, 3 runs (3 atoms, 1,125 k-points): from 11 s (bands at 161 k-points) to 14 s (bands at 320 k-points) on 4 vCPUs (Intel Xeon), summing to 38 s.", "BoltzTraP2, band interpolation and Boltzmann transport, 2 runs (3 atoms, 3 bands): 5 s (161 irreducible k-points) and 5 s (387 irreducible k-points) on 4 vCPUs (AMD EPYC).", "Together these used 3.2 vCPU-minutes."]}}